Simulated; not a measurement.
{"formula": "Sr2ZnP2", "space_group": "Ibam", "property": "spin–orbit splittings at the band edges", "method": {"name": "r²SCAN with spin–orbit coupling", "program": "dft", "known_error": "In our tests on 11 semiconductors with no atom heavier than tellurium, r²SCAN's split-off energies were typically 5% under the measured ones (in Carrier and Wei, arXiv:cond-mat/0403409), while its gaps are usually too narrow, and its spin splittings have had only one test against measurement (Sakano et al., arXiv:1205.3005)."}, "notes": ["The bands, and so the gap, were made self-consistent with spin–orbit coupling, with no atom moved.", "The crystal has an inversion, which with time reversal keeps every level twofold, so no band's spins are split.", "Coordinates of k are in the reciprocal axes of the conventional cell."], "caution": "The crystal's structure or ground state is in some doubt; see the notes after the results.", "structure": {"cell": {"a": 6.443, "b": 12.456, "c": 6.173}, "sites": [["Sr", "8j", 0.1912, 0.3594, 0], ["Zn", "4a", 0, 0, 0.25], ["P", "8j", 0.2089, 0.1109, 0]], "relaxed_in": "r²SCAN+rVV10", "starting_structure": "a calculated one from the Open Quantum Materials Database"}, "values": {"r²SCAN_gap_without_the_coupling_eV": 1.03, "r²SCAN_gap_with_the_coupling_eV": 1.02, "valence_top_at": "Γ", "conduction_bottom_at": "zone-boundary point k = (0, 1, 0)", "valence_split_off_energy_eV": 0.058, "valence_spin_splitting_meV": 0, "valence_spin_splitting_coefficient_α_eV_Å": 0, "conduction_spin_splitting_meV": 0, "conduction_spin_splitting_coefficient_α_eV_Å": 0}, "ground_state": {"method": "r²SCAN+rVV10", "program": "dft", "energy_above_hull_meV_per_atom": 0, "magnetic_order": "none"}, "notes_on_the_results": {"notes": ["Without the coupling, the valence edge at Γ has three levels within 76 meV. With it, the second pair of levels there lies 47 meV lower than the first, and the third 102 meV lower. That fits one threefold level which the crystal field has split, with a split-off energy of 58 meV, though the levels' orbitals weren't examined.", "Without the coupling, the conduction edge isn't a threefold level that lies clear of the other bands, so it gets no split-off energy.", "The remaining notes are on the crystal's structure and ground state.", "At its size, the gap in r²SCAN+rVV10 is typically 20 to 40% too narrow, by our tests, and can be under half the real one."]}, "run_times": {"this_property": ["r²SCAN single point, 2 runs (10 atoms): 10 s (36 k-points) and 14 s (147 k-points) on 4 vCPUs (AMD EPYC).", "r²SCAN single point with band energies, 2 runs (10 atoms, 36 k-points): 8 s (bands at 8 k-points) and 21 s (bands at 63 k-points) on 4 vCPUs (AMD EPYC).", "r²SCAN+SOC single point with band energies (10 atoms, 36 k-points, with a search for the band edges over many further k-points): 10 s on 16 vCPUs (AMD EPYC).", "Together these used 6.2 vCPU-minutes."]}}